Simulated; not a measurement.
{"formula": "(C6H12N10)Cl2", "space_group": "P-1", "property": "electric field gradients and quadrupole couplings", "method": {"name": "r²SCAN+rVV10", "program": "dft", "known_error": "In our tests on 74 crystals, 83 quadrupole couplings of various elements lay typically 10% from the measured ones, and within 25% four times in five, though small ones can be far off."}, "notes": ["The gradients are for atoms at rest. Vzz is the tensor's principal value of largest size. A coupling is the size of eQVzz/h, for the isotope's tabulated quadrupole moment Q (Stone, IAEA, INDC(NDS)-0833, 2021). A site's number counts its element's sites in the structure's order.", "Our tests had no ²H, and no ¹⁴N in a molecule. Where water or a CH₃, NH₃ or NH₄ group turns, a measured coupling is an average, and can be far smaller.", "The remaining notes are on the crystal's structure and ground state.", "In a crystal of molecules, the gap in r²SCAN+rVV10 was typically 35 to 45% narrower than by G₀W₀ in our tests."], "caution": "Some of these results are doubtful; see the notes after them.", "structure": {"cell": {"a": 6.079, "b": 7.074, "c": 7.462, "alpha": 70.4, "beta": 82.5, "gamma": 86.38}, "sites": [["C", "2i", 0.0546, 0.2016, 0.2181], ["C", "2i", 0.2431, 0.64, 0.9063], ["C", "2i", 0.447, 0.5258, 0.9212], ["H", "2i", 0.1687, 0.1448, 0.957], ["H", "2i", 0.1993, 0.1578, 0.459], ["H", "2i", 0.1779, 0.486, 0.6203], ["H", "2i", 0.3087, 0.7005, 0.5009], ["H", "2i", 0.3419, 0.0495, 0.2967], ["H", "2i", 0.4881, 0.5215, 0.1998], ["N", "2i", 0.0468, 0.1929, 0.0429], ["N", "2i", 0.1298, 0.6931, 0.7455], ["N", "2i", 0.1348, 0.7073, 0.0371], ["N", "2i", 0.1654, 0.6388, 0.5814], ["N", "2i", 0.2068, 0.1278, 0.3339], ["Cl", "2i", 0.3756, 0.1545, 0.7069]], "relaxed_in": "r²SCAN+rVV10", "starting_structure": "a measured one from the Crystallography Open Database"}, "values": {"sites": {"C1": {"Vzz_1e21_V_per_m2": 1.2, "asymmetry": 0.76}, "C2": {"Vzz_1e21_V_per_m2": -2.21, "asymmetry": 0.29}, "C3": {"Vzz_1e21_V_per_m2": 2.47, "asymmetry": 0.73}, "H1": {"Vzz_1e21_V_per_m2": 2.73, "asymmetry": 0.2, "isotope": "2H", "quadrupole_coupling_size_MHz": 0.189, "highest_NQR_line_MHz": 0.151}, "H2": {"Vzz_1e21_V_per_m2": 3.21, "asymmetry": 0.15, "isotope": "2H", "quadrupole_coupling_size_MHz": 0.222, "highest_NQR_line_MHz": 0.175}, "H3": {"Vzz_1e21_V_per_m2": 3.28, "asymmetry": 0.21, "isotope": "2H", "quadrupole_coupling_size_MHz": 0.227, "highest_NQR_line_MHz": 0.182}, "H4": {"Vzz_1e21_V_per_m2": 3.18, "asymmetry": 0.2, "isotope": "2H", "quadrupole_coupling_size_MHz": 0.22, "highest_NQR_line_MHz": 0.176}, "H5": {"Vzz_1e21_V_per_m2": 3.08, "asymmetry": 0.19, "isotope": "2H", "quadrupole_coupling_size_MHz": 0.213, "highest_NQR_line_MHz": 0.169}, "H6": {"Vzz_1e21_V_per_m2": 2.77, "asymmetry": 0.08, "isotope": "2H", "quadrupole_coupling_size_MHz": 0.192, "highest_NQR_line_MHz": 0.148}, "N1": {"Vzz_1e21_V_per_m2": -7.6, "asymmetry": 0.77, "isotope": "14N", "quadrupole_coupling_size_MHz": 3.76, "highest_NQR_line_MHz": 3.54}, "N2": {"Vzz_1e21_V_per_m2": -9.28, "asymmetry": 0.36, "isotope": "14N", "quadrupole_coupling_size_MHz": 4.58, "highest_NQR_line_MHz": 3.85}, "N3": {"Vzz_1e21_V_per_m2": -8.4, "asymmetry": 0.98, "isotope": "14N", "quadrupole_coupling_size_MHz": 4.15, "highest_NQR_line_MHz": 4.14}, "N4": {"Vzz_1e21_V_per_m2": -12.6, "asymmetry": 0.9, "isotope": "14N", "quadrupole_coupling_size_MHz": 6.21, "highest_NQR_line_MHz": 6.05}, "N5": {"Vzz_1e21_V_per_m2": -7.75, "asymmetry": 0.48, "isotope": "14N", "quadrupole_coupling_size_MHz": 3.83, "highest_NQR_line_MHz": 3.34}, "Cl": {"Vzz_1e21_V_per_m2": -2.19, "asymmetry": 0.9, "Vzz_axis": "at 84° to the line to its nearest atom, an H", "isotope": "35Cl", "quadrupole_coupling_size_MHz": 4.32, "highest_NQR_line_MHz": 2.44}}}, "ground_state": {"method": "r²SCAN+rVV10", "program": "dft", "energy_above_hull_meV_per_atom": 225, "magnetic_order": "none"}, "notes_on_the_results": {"notes": ["By Löwdin's projections, Cl's p orbital along the axis of Vzz holds 1.93 electrons, and the two across it 1.88 each on average. These counts move charge from anions to cations, so they compare only between sites with like neighbours, and to about 0.03 electron. In our tests an imbalance of under 0.2 electron followed the gradient poorly.", "Where the asymmetry is near 1, Vzz's sign and axis say little."]}, "run_times": {"this_property": ["r²SCAN+rVV10 single point with electric field gradients (30 atoms, 144 k-points): 11 s on 16 vCPUs (AMD EPYC).", "r²SCAN+rVV10 single point (30 atoms, 144 k-points): 18 s on 16 vCPUs (Intel Xeon).", "Together these used 7.7 vCPU-minutes."]}}